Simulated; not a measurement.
{"material": "rutile TiO₂ with 2 La for Ti and 1 W for Ti in 16 formula units, in the lowest arrangement found, stress-free", "wanted": "its permittivity, soft modes and gap, as a capacitor's dielectric", "series": ["rutile TiO₂ with 2 La for Ti in 16 formula units, made neutral, in the lowest arrangement found, stress-free: what makes it neutral changes", "rutile TiO₂ with n times 2 La for Ti and 1 W for Ti, in the lowest arrangement found, stress-free: the share changes", "rutile TiO₂ with 2 M for Ti and 1 W for Ti in 16 formula units, in the lowest arrangement found, stress-free: M changes", "rutile TiO₂ with 2 La for Ti and 1 M for Ti in 16 formula units, in the lowest arrangement found, stress-free: M changes"], "method": "Plane-wave PAW DFT in VASP 6.6.1 (a patched build, r10 and r13), at 0 K and without spin, in a neutral periodic cell, Ti₁₃La₂WO₃₂. It has a cutoff of 600 eV, mostly the GW potentials, a correction for Pulay stress, and 8 k-points, moved a quarter of a step off Γ. The learned potential PET-MAD relaxed all 27 distinct arrangements of the added and missing atoms. It then searched for distortions from 201 shaken starts, and PBEsol relaxed its lowest 6 minima and went on from the lowest. The arrangements had two searches, of which the second and longer favoured symmetric ones, and replaced the first only if PBEsol put it 3 meV per formula unit lower. As the cell repeats, its added La and W atoms form endless rows of sites under 4.7 Å apart, with the arrangement that is lowest in r²SCAN+rVV10 and the LDA. Each functional relaxed the atoms and the lattice itself, and went on downhill wherever a vibration at Γ was unstable, alone or with a strain, whose stiffness was taken from the learned potential. So only distortions with this cell's period were tried. PBEsol had put 3 other forms of the rutile cell, with up to 2.8% less volume, within 10 meV per formula unit of its own, so r²SCAN+rVV10 and the LDA then relaxed them too. Since the functionals then had different forms of the rutile cell, PBEsol relaxed another functional's form too. That gave no minimum of this phase over 0.5 meV per formula unit below the one that each functional already had, which may be such a form itself. Each functional's values are for the lowest minimum of this phase that it reached, to within 0.5 meV per formula unit, and any force constants that it takes from PBEsol are for PBEsol's own relaxation of that form or of its start. Force constants are by central differences: along all 141 directions in PBEsol, and along the soft and polar ones (23 in r²SCAN+rVV10 and 31 in the LDA) in the others, with PBEsol's between the rest. Optical permittivities and Born charges are by perturbation theory, which VASP doesn't have for meta-GGAs. So each permittivity that is labelled r²SCAN+rVV10 has that functional's structure and forces, but PBEsol's optical part and Born charges on that structure. For fields of 1 MV/cm, the atoms are relaxed at fixed strain under the field's forces on their zero-field Born charges, with the symmetry that the field leaves. Gaps are on a finer mesh through Γ. A hybrid's is for the r²SCAN+rVV10 structure, as PBEsol's gap there plus the hybrid's change from it on a coarse mesh. The dielectric-dependent hybrid is PBE0 with its share of exact exchange set to 1 over PBEsol's mean optical permittivity there.", "definitions": "Permittivities are relative and at fixed strain, for one domain with classical ions at 0 K, and have no part from moving walls, hopping defects or carriers. a, b and c are the conventional axes of the ideal rutile structure, as this cell deforms them. Where it shears them, values along a, b and c are along the three perpendicular directions that lie nearest to them. A mean is a third of the trace. A numerical range is for every force constant being 0.1 eV/Å² stiffer or softer, and a permittivity is given as over a value where a direction that carries a dipole is too flat to resolve. The permittivity between two fields is the change in electric displacement over the change in field, each applied to the relaxed cell. An axis's soft mode is the lowest transverse vibration that gives at least a tenth of the ions' permittivity along it, or else the one that gives most. Where several give about a tenth, a slight change in the forces can change which that is. A negative frequency is an imaginary one. A polar distortion is one that allows a polarisation which the ions on their ideal sites wouldn't, and may be only a dopant's off-centring. Shifts are from the nearest ideal sites, less the anions' mean shift. Their polarisation has no part from the electrons, and includes that of the atoms that move around a dopant or vacancy, which isn't ferroelectricity. Space groups hold within 0.012 Å, and coordinations are Hoppe's effective ones. A cell's framework is the bonds of the cations on Ti's sites, up to 1.3 times each one's mean length. The cell counts as its phase while it keeps most of the ideal framework's bonds, gains few others, and keeps roughly its shape, so it may be tilted, distorted, or rebuilt around a dopant.", "known_errors": ["Against measurements, where the first method is judged by marks that were set beforehand. In these checks alone, a cell with any polar distortion counts as having a 1/ε of 0, since none of the measured crystals is ferroelectric.", "1/ε of rutile, anatase, SnO₂ and GeO₂ at room temperature, in r²SCAN+rVV10, PBEsol and the LDA: 7 values are off by a mean 27%, 31% and 21%, or with signs −23%, −31% and −19% (mark 20%). That misses.", "1/ε of rutile, titanates and BaZrO₃ under 50 K, in r²SCAN+rVV10, PBEsol and the LDA: 6 values are off by a mean 32%, 49% and 31%, or with signs −27%, −49% and −2.7% (mark 20%). That misses.", "1/ε between undoped oxides or their axes, in r²SCAN+rVV10, PBEsol and the LDA: 20 changes are off by 23%, 24% and 26% of their mean size (mark 50%); the sign is right in 20, 20 and 20 of 20 (mark 80%). That passes. Scored again afterwards, with each polar cell's own permittivity: 20 changes are off by 24%, 26% and 26% of their mean size; the sign is right in 20, 19 and 20 of 20.", "1/ε with doping or alloying, in rutile, perovskites and MgO, where Al in rutile has only a sign, in r²SCAN+rVV10, PBEsol and the LDA: 7 changes are off by 132%, 122% and 136% of their mean size (mark 50%); the sign is right in 8, 5 and 7 of 10 (mark 80%). That misses. Scored again afterwards, with each polar cell's own permittivity: 7 changes are off by 62%, 72% and 63% of their mean size; the sign is right in 8, 6 and 7 of 10.", "SrTiO₃'s permittivity between ±1 MV/cm at room temperature, from a fit that is probably extrapolated, and which of two directions in rutile a field lowers more, in r²SCAN+rVV10, PBEsol and the LDA: 1 value is off by 39%, 54% and 17%, or with signs 39%, 54% and 17% (mark 30%); the sign is right in 1, 1 and 1 of 1 (mark 100%). That misses.", "Undoped oxides' soft modes at room temperature, in r²SCAN+rVV10, PBEsol and the LDA: 11 values are off by a mean 17%, 27% and 15%, or with signs −14%, −27% and −9% (mark 15%). That misses.", "Undoped oxides' lattice constants at room temperature, in r²SCAN+rVV10, PBEsol and the LDA: 12 values are off by a mean 0.2%, 0.3% and 1.2%, or with signs −0.2%, −0.3% and −1.2% (mark 0.5%). That passes.", "Undoped oxides' optical permittivity, which for the first method is PBEsol's on its structure, in r²SCAN+rVV10, PBEsol and the LDA: 7 values are off by a mean 15%, 16% and 15%, or with signs 15%, 16% and 15% (mark 10%). That misses.", "Undoped oxides' gaps, mostly optical ones, in HSE06, the dielectric-dependent hybrid, r²SCAN+rVV10, PBEsol and the LDA: 18 values are off by a mean 8%, 6%, 29%, 42% and 40%, or with signs −2.6%, 3.0%, −29%, −42% and −40% (mark 10%); 11 changes are off by 38%, 20%, 38%, 48% and 43% of their mean size (mark 50%); the sign is right in 10, 11, 10, 9 and 10 of 11 (mark 80%). That passes.", "Undoped rutile TiO₂ is much too soft here. Its permittivity in r²SCAN+rVV10 is about 270 along a and 440 along c, against a measured 90 and 167 at room temperature, and 115 and 251 at 4 K (Samara and Peercy). So it probably turns polar too readily with strain or dopants. In PBEsol even the stress-free crystal distorts, by its vibration at (½, ½, ¼), which the real one doesn't.", "A ferroelectric cell's permittivity is that of one frozen domain. So a dopant or strain that makes it more polar can lower it here, and yet raise it at room temperature, by bringing the Curie point nearer. No such permittivity has a check against measurements.", "A finer k-mesh moved a soft mode's force constant by up to 0.1 eV/Å² in rutile, anatase and SrTiO₃, which is about 3% of a permittivity of 100, and 30% of one of 1,000. Equivalent axes can differ by as much. Four cases were repeated whole on finer meshes, which moved their gaps by under 1%.", "In the first 63 repeats in Quantum ESPRESSO, with other potentials, PBEsol's 1/ε differed by a median 3%. Soft crystals differed more: KTaO₃'s permittivity was about 330 here and 2,500 there, and BaO's 109 and 75.", "A doped cell is one arrangement, and not an average over them. So the arrangement, and the cell's shape, can decide the sign of a change, and of a trend with the share.", "The learned potential slightly favours polar forms. Of the first 135 cells that were searched again from another seed, two ended lower, by 1 and 4 meV per formula unit. "], "doubts": ["Some of these results are doubtful; see the notes after them."], "static_permittivity_along_a_b_c": {"r²SCAN+rVV10": [86.0, 81.1, 76.5], "PBEsol": [52.6, 57.3, 56.2], "LDA": [82.5, 73.8, 80.7]}, "mean_static_permittivity": {"r²SCAN+rVV10": 81.2, "PBEsol": 55.3, "LDA": 79.0}, "principal_static_permittivities": {"r²SCAN+rVV10": [61.4, 72.3, 110], "PBEsol": [29.5, 62.3, 74.2], "LDA": [65.6, 78.5, 92.9]}, "optical_permittivity_along_a_b_c": {"PBEsol on the r²SCAN+rVV10 structure": [6.44, 6.37, 6.95], "PBEsol": [6.04, 6.05, 6.68], "LDA": [6.63, 6.53, 7.15]}, "along each form's most polarisable axis (a in r²SCAN+rVV10 and the LDA, by r²SCAN+rVV10's values; b in PBEsol)": {"static_permittivity's_numerical_range": {"r²SCAN+rVV10": [78.1, 101], "PBEsol": [54.9, 60.3], "LDA": [78.0, 88.3]}, "permittivity_between_fields_of_±1_MV_per_cm": {"r²SCAN+rVV10": 87.4, "PBEsol": 57.2, "LDA": 86.1}, "polarisation_gained_in_each_field_uC_per_cm2": {"r²SCAN+rVV10": [8.32, 6.98], "PBEsol": [4.94, 5.02], "LDA": [8.13, 6.95]}, "energy_stored_in_each_field_J_per_cm3": {"r²SCAN+rVV10": [4.17, 3.43], "PBEsol": [2.46, 2.51], "LDA": [4.28, 3.43]}}, "soft_mode_along_a_b_c_per_cm": {"r²SCAN+rVV10": [31, 31, 75], "PBEsol": [214, 48, 115], "LDA": [52, 77, 77]}, "its_share_of_the_ions'_permittivity": {"r²SCAN+rVV10": [0.17, 0.19, 0.15], "PBEsol": [0.13, 0.09, 0.15], "LDA": [0.12, 0.08, 0.11]}, "the_cell's_lowest_and_highest_optical_vibration_per_cm": {"PBEsol": [48, 911]}, "gap_eV": {"r²SCAN+rVV10": 2.43, "PBEsol": 2.26, "LDA": 2.01, "HSE06": 3.52, "dielectric-dependent hybrid": 3.39}, "dielectric-dependent_hybrid's_share_of_exact_exchange": 0.152, "space_group": {"r²SCAN+rVV10": "P1, with a polar distortion", "PBEsol": "P1, whose arrangement is itself polar", "LDA": "P1, with a polar distortion"}, "a_b_c_A": {"r²SCAN+rVV10": [4.657, 4.702, 3.116], "PBEsol": [4.763, 4.761, 3.105], "LDA": [4.61, 4.664, 3.077]}, "angles_deg": {"r²SCAN+rVV10": [90.7, 89.4, 92.7], "PBEsol": [93.2, 93.3, 84.8], "LDA": [90.9, 89.2, 92.4]}, "volume_per_formula_unit_A3": {"r²SCAN+rVV10": 34.07, "PBEsol": 34.95, "LDA": 33.04}, "mean_polar_shift_of_Ti_along_a_b_c_A": {"r²SCAN+rVV10": [-0.021, 0.033, -0.023], "PBEsol": [-0.133, -0.142, 0.149], "LDA": [-0.014, 0.021, -0.016]}, "polarisation_of_the_ions'_shifts_by_formal_charges_uC_per_cm2": {"r²SCAN+rVV10": 6.2, "PBEsol": 37.5, "LDA": 3.9}, "what_explains_them_in_r²SCAN+rVV10": {"by_element": {"Ti": {"mean_bond_A": 1.928, "shortest_bond_A": 1.737, "coordination": 5.2, "largest_shift_A": 0.4, "mean_PBEsol_born_charge_along_a_b_c_e": [5.77, 5.75, 6.36]}, "La": {"mean_bond_A": 2.37, "shortest_bond_A": 2.311, "coordination": 6.2, "largest_shift_A": 0.2, "mean_PBEsol_born_charge_along_a_b_c_e": [4.07, 4.25, 5.42]}, "W": {"mean_bond_A": 1.902, "shortest_bond_A": 1.845, "coordination": 5.8, "largest_shift_A": 0.21, "mean_PBEsol_born_charge_along_a_b_c_e": [8.33, 8.41, 8.42]}, "O": {"largest_shift_A": 0.56, "mean_PBEsol_born_charge_along_a_b_c_e": [-2.86, -2.86, -3.19]}}, "framework's_bonds": {"ideal": 96, "lost": 4, "new": 2}, "valence_edge": {"over_the_mean_potential_at_the_oxygen_cores_eV": 122.67, "elements'_shares": {"O": 0.98}}, "conduction_edge": {"over_the_mean_potential_at_the_oxygen_cores_eV": 125.1, "elements'_shares": {"Ti": 0.72, "W": 0.18, "O": 0.1}}}, "changes": {"from": "rutile TiO₂, stress-free", "1000 over the mean static permittivity": {"r²SCAN+rVV10": 9.2, "PBEsol": 16.0, "LDA": 8.6, "methods_agree_on_the_sign": "yes"}, "the permittivity between fields of ±1 MV/cm along the most polarisable axis": {"r²SCAN+rVV10": -216.6, "PBEsol": -357.8, "LDA": -185.9, "methods_agree_on_the_sign": "yes"}, "the gap, in eV": {"r²SCAN+rVV10": 0.22, "PBEsol": 0.39, "LDA": 0.17, "HSE06": 0.12, "dielectric-dependent hybrid": 0.39, "methods_agree_on_the_sign": "yes"}}, "r²SCAN+rVV10_structure": {"cell_A": [[4.578, 4.553, 6.228], [4.512, 4.626, -6.234], [-4.8, 4.849, -6.285]], "fractional_positions": {"Ti": "0.1369 0.3653 0.0260; 0.0124 0.0014 0.9910; 0.1345 0.8650 0.5151; 0.9883 0.5054 0.5177; 0.3528 0.6428 0.4771; 0.2225 0.2756 0.4786; 0.6189 0.3815 0.5155; 0.4883 0.0117 0.5048; 0.2702 0.7272 0.0211; 0.4866 0.5118 0.9466; 0.8893 0.6142 0.0050; 0.7811 0.2281 0.0096; 0.7534 0.7419 0.5470", "La": "0.3965 0.1311 0.0081; 0.8527 0.1383 0.4747", "W": "0.6424 0.8538 0.0063", "O": "0.1279 0.0800 0.5006; 0.1810 0.2898 0.6564; 0.4910 0.9910 0.7142; 0.0149 0.4631 0.2889; 0.0923 0.6057 0.9958; 0.2746 0.2283 0.3073; 0.1397 0.1635 0.0174; 0.3270 0.3865 0.9998; 0.6287 0.0748 0.9727; 0.0529 0.9789 0.8316; 0.2850 0.7221 0.8045; 0.1459 0.6543 0.4869; 0.3466 0.8499 0.4893; 0.4954 0.4857 0.7742; 0.2338 0.7820 0.1945; 0.3899 0.4061 0.5043; 0.5950 0.6079 0.5101; 0.7892 0.2231 0.8081; 0.4577 0.5350 0.2145; 0.6176 0.1756 0.5112; 0.8118 0.3914 0.4849; 0.6748 0.2706 0.1322; 0.9713 0.0298 0.1970; 0.7330 0.7767 0.7153; 0.9695 0.5247 0.6954; 0.5713 0.9714 0.3573; 0.4308 0.8707 0.9991; 0.7817 0.7242 0.2798; 0.6600 0.6356 0.0044; 0.8593 0.8374 0.0024; 0.8968 0.4083 0.9936; 0.9267 0.8607 0.5121"}}, "notes_on_the_results": {"doubts": ["The rutile cell ends in another form in PBEsol than in r²SCAN+rVV10 and the LDA, so their values are for different structures, in which some distances differ by about 1.4 Å or more, even at one volume.", "The rutile cell is partly rebuilt, since in r²SCAN+rVV10, PBEsol and the LDA its framework has 2 bonds that the ideal phase lacks.", "The functionals differ more than twofold on the polarisation of its ions' shifts, so their static permittivities are for different states.", "In r²SCAN+rVV10, PBEsol and the LDA the cell is polar, so its permittivity may be a frozen ferroelectric's, and far from that at room temperature."]}, "run_times": ["a search with the learned potential PET-MAD, 3 runs (48 atoms): 245 to 424 s each on 16 vCPUs (AMD EPYC, Intel Xeon).", "a search with the learned potential PET-MAD, 3 runs (48 atoms): 420 to 653 s each on 32 vCPUs (AMD EPYC).", "PBEsol relaxation in VASP, 24 runs (48 atoms): 191 to 1,373 s each on 32 vCPUs (AMD EPYC, Intel Xeon).", "PBEsol forces on displaced atoms in VASP, 70 runs (48 atoms): 1,194 to 7,992 s each on 32 vCPUs (AMD EPYC, Intel Xeon).", "r²SCAN+rVV10 relaxation in VASP, 16 runs (48 atoms): 434 to 2,360 s each on 32 vCPUs (AMD EPYC, Intel Xeon).", "PBEsol permittivity and Born charges by perturbation theory in VASP, 5 runs (48 atoms): 2,230 to 6,123 s each on 32 vCPUs (AMD EPYC, Intel Xeon).", "r²SCAN+rVV10 forces on displaced atoms in VASP, 41 runs (48 atoms): 927 to 2,219 s each on 32 vCPUs (AMD EPYC, Intel Xeon).", "LDA relaxation in VASP, 11 runs (48 atoms): 147 to 1,304 s each on 32 vCPUs (AMD EPYC, Intel Xeon).", "LDA forces on displaced atoms in VASP, 24 runs (48 atoms): 247 to 2,314 s each on 32 vCPUs (AMD EPYC, Intel Xeon).", "r²SCAN+rVV10 relaxation under constant forces in VASP, 4 runs (48 atoms): 1,757 to 2,582 s each on 32 vCPUs (AMD EPYC, Intel Xeon).", "r²SCAN+rVV10 levels on a fine mesh in VASP (48 atoms): 1,630 s on 32 vCPUs (AMD EPYC).", "PBEsol relaxation under constant forces in VASP, 2 runs (48 atoms): 649 to 874 s each on 32 vCPUs (AMD EPYC).", "PBEsol levels on a fine mesh in VASP, 6 runs (48 atoms): 643 to 1,715 s each on 32 vCPUs (AMD EPYC, Intel Xeon).", "LDA permittivity and Born charges by perturbation theory in VASP (48 atoms): 5,384 s on 32 vCPUs (Intel Xeon).", "LDA relaxation under constant forces in VASP, 2 runs (48 atoms): 627 to 893 s each on 32 vCPUs (AMD EPYC, Intel Xeon).", "LDA levels on a fine mesh in VASP (48 atoms): 1,163 s on 32 vCPUs (AMD EPYC).", "HSE06 single point in VASP, 5 runs (48 atoms): 2,028 to 4,040 s each on 32 vCPUs (AMD EPYC, Intel Xeon).", "dielectric-dependent hybrid single point in VASP (48 atoms): 1,656 s on 32 vCPUs (Intel Xeon)."]}